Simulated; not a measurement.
{"formula": "K3La2AcSe6", "space_group": "C2/m", "property": "relaxed structure and formation energy", "method": {"name": "r²SCAN+rVV10", "program": "dft", "known_error": "On compounds with a large volume per atom in our tests, it missed measured formation enthalpies by 0.06 eV per atom and volumes by 1.7% on average."}, "notes": ["A learned potential took the relaxation's first steps, and DFT finished it. No distortion of lower symmetry was looked for, except any that an order of spins or orbitals brings, so the crystal may be unstable against one.", "The values with spin–orbit coupling rest on a further run, with no atom moved. All the others leave it out.", "The hull is built from a list of measured and predicted phases of these elements, in the same method. Most of those were relaxed by a learned potential and then loosely by DFT, which in a few left the potential's cell as it was.", "A label such as K1 counts that element's sites, in the structure's order.", "The formation energy is relative to bcc K, double hcp La, fcc Ac and trigonal Se.", "Our list of phases has no other structure of this formula, so none was compared.", "Actinium has no stable isotope, so this crystal is radioactive.", "The gap in r²SCAN+rVV10 is typically 20 to 30% too narrow, by our tests.", "With spin–orbit coupling a gap in r²SCAN+rVV10 is usually too narrow, so it needn't be nearer the real one than the gap without."], "values": {"formation_energy_eV_per_atom": -2.094, "energy_above_hull_meV_per_atom": 2, "cohesive_energy_eV_per_atom": 4.7, "band_gap_eV": 2.66, "gap_is_direct": false, "least_direct_gap_eV": 2.82, "density_g_per_cm3": 4.66, "volume_Å3_per_atom": 32.53, "magnetic_order": "none", "formation_energy_with_spin_orbit_eV_per_atom": -2.094, "band_gap_with_spin_orbit_eV": 2.52, "least_direct_gap_with_spin_orbit_eV": 2.78, "dimensions_of_bonding": 3, "is_polar": false, "nearest_neighbours_Å": {"La–Se": 3.03, "Ac–Se": 3.1, "K–Se": 3.3}, "neighbours": {"K1": "6 Se (2 at 3.30 and 4 at 3.36 Å) [KSe₆ octahedron, angles 83 to 97°]", "K2": "6 Se (2 at 3.31, 2 at 3.36 and 2 at 3.37 Å) [KSe₆ octahedron, angles 83 to 97°]", "La": "6 Se at 3.03 Å [LaSe₆ octahedron, angles 85 to 93°]", "Ac": "6 Se at 3.10 Å [AcSe₆ octahedron, angles 85 to 95°]", "Se1": "2 La at 3.03 Å, 1 Ac at 3.10 Å and 3 K (1 at 3.30 and 2 at 3.36 Å)", "Se2": "2 La at 3.03 Å, 1 Ac at 3.10 Å and 3 K (1 at 3.31, 1 at 3.36 and 1 at 3.37 Å)"}, "lowest_mixture_of_other_formulas": [{"formula": "KLaSe2", "space_group": "R-3m", "share_of_atoms": 0.667, "formation_energy_eV_per_atom": -2.097, "structure_is_by_analogy": true}, {"formula": "KAcSe2", "space_group": "R-3m", "share_of_atoms": 0.333, "formation_energy_eV_per_atom": -2.096, "structure_is_by_analogy": true}], "energy_above_that_mixture_meV_per_atom": 2}, "structure": {"cell": {"a": 7.728, "b": 13.386, "c": 7.975, "beta": 108.86}, "sites": [["K", "2a", 0, 0, 0], ["K", "4g", 0, 0.3341, 0], ["La", "4h", 0, 0.1668, 0.5], ["Ac", "2d", 0, 0.5, 0.5], ["Se", "4i", 0.232, 0, 0.718], ["Se", "8j", 0.243, 0.3297, 0.7179]], "relaxed_in": "r²SCAN+rVV10", "before_relaxation": {"source": "a calculated one from the Alexandria database", "space_group": "C2/m", "cell": {"a": 7.784, "b": 13.481, "c": 8.113, "beta": 108.66}, "sites": [["K", "2a", 0, 0, 0], ["K", "4g", 0, 0.3336, 0], ["La", "4h", 0, 0.1667, 0.5], ["Ac", "2d", 0, 0.5, 0.5], ["Se", "4i", 0.2307, 0, 0.7138], ["Se", "8j", 0.2415, 0.3297, 0.7134]]}}, "notes_on_the_results": {"notes": ["Through its 6 Se, La shares edges with 3 La and 3 Ac. Through its 6 Se, Ac shares edges with 6 La. That count leaves out K.", "No moments survive from a start with parallel spins.", "The band gap is indirect, from Γ to the zone-boundary point k = (0, 1, 0). The least direct gap lies at the zone-boundary point k = (0.5, 0.5, −0.5). Here k is in the reciprocal axes of the conventional cell."]}, "run_times": {"relaxation_and_ground_state": ["The learned potential PET-MAD, first guess at the structure, which DFT may not use (12 atoms): 14 s on 4 vCPUs (AMD EPYC).", "r²SCAN+rVV10 single point, 2 runs (12 atoms, 3×3×3 k-mesh): 47 s and 1.8 min (spin-polarised) on 4 vCPUs (Intel Xeon).", "r²SCAN+rVV10 single point (12 atoms, 96 k-points): 36 s on 16 vCPUs (Intel Xeon).", "r²SCAN+rVV10 relaxation (12 atoms, 3×3×3 k-mesh, 6 steps): 78 s on 16 vCPUs (Intel Xeon).", "r²SCAN+rVV10 single point with band energies, 2 runs (12 atoms, 3×3×3 k-mesh): 23 s (bands at 45 k-points) and 30 s (bands at 80 k-points) on 16 vCPUs (Intel Xeon).", "r²SCAN+rVV10 single point with band energies (12 atoms, 3×3×3 k-mesh, bands at 11 k-points): 52 s on 4 vCPUs (Intel Xeon).", "r²SCAN+rVV10+SOC single point with band energies, 2 runs (12 atoms, 3×3×3 k-mesh): 86 s (bands at 11 k-points) and 16 min (with a search for the band edges over many further k-points) on 16 vCPUs (Intel Xeon).", "Together these used 5.8 vCPU-hours."]}}